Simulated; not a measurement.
{"fragment": "SiHCl2", "formula": "SiHCl2", "covered_by": "Co*, 24 in the cell, or 20.5 a nm²", "face": "CoSi(100)", "about": "Part of a network of reactions for the thermal atomic layer deposition of CoSi on itself. The slab was cut from the crystal at rev-vdW-DF2's lattice (a = 4.419 Å), and is 7.5 Å thick, with its lowest 50% of atoms held and Co and Si outermost. In rev-vdW-DF2 it had the lowest surface energy, by only 1 to 3%, of 29 endings of 6 low-index faces that aren't polar, each in its smallest cell, at chemical potentials midway between those of the film's equilibria with its two neighbouring solids. In rev-vdW-DF2's tests of this slab with Cl, CO and an adatom, a finer k-mesh than the energies' moved an energy of adsorption by up to 0.008 eV (0.5%), a wider cell (where the site was the same) by 0.005 eV (0.3%), and more held layers by 0.01 eV (0.7%), where the percentages are of those energies' mean size. The clean slab has no moment in rev-vdW-DF2, but r²SCAN+rVV10 has a magnetic state that is 20 meV an atom lower, which isn't used.", "method": "Plane-wave PAW DFT in our DFT code. rev-vdW-DF2 made the structures and vibrations, from starts that learned potentials proposed, and r²SCAN+rVV10, optB88-vdW and RPBE are single points on those structures. optB88-vdW is close kin to rev-vdW-DF2, so their agreement shows little. RPBE has no dispersion, so it binds large fragments too weakly, to the slab and to each other. A star marks what is adsorbed. Energies are electronic, with no zero-point energy unless they say so. PET-MAD ran with D3 dispersion. The slab is Co48Si48, with its lowest 48 atoms held, in a cell of 1.17 nm² by 25 Å, with a dipole correction. Its k-mesh is 2×2 shifted for structures and 3×3 for energies, which are extrapolated from a Gaussian smearing of 0.2 eV. Each energy had a search for lower electronic states. rev-vdW-DF2's also tested for a magnet, and the other methods have spin only where it found one. In a bond or a structure the slab's atoms are marked (s) and the layer's (l), and z is from the slab's highest atom under the layer alone. Atoms count as bonded within 1.22 times the sum of their covalent radii plus 0.1 Å, and hollows of different stacking aren't told apart. Wavenumbers are with the slab held still, so by the reduced mass the stretch of a bond to one of its atoms is too low, by up to about half where that atom is much the lighter. The layer is held still too, so the stretch of a heavy atom's bond to one of its light atoms can be several times too low. The layer serves as the surface. Its atoms stay near their places in the lowest arrangement found in which all touch the slab, and none of the slab's moves by over about 1.8 Å. Each energy is taken against that layer alone. Whatever the equation names is added to the whole layer. Whether such a layer would form, or last at a process's temperature, isn't tested here.", "the_layer_alone_in_rev-vdW-DF2": {"copies_by_their_bonds": {"Co to 1 Co and 1 Si": 12, "Co to 2 Co and 3 Si": 6, "Co to 3 Co and 2 Si": 6}, "contacts_of_bonding_length_between_copies": {"Co–Co": 72}}, "known_errors": ["Against 9 binding energies of H, O and small molecules on Ru, Rh and Ir, derived from measurements, the mean absolute error was 0.33 eV (29% of the mean size) in rev-vdW-DF2, 0.49 (43%) in r²SCAN+rVV10, 0.33 (29%) in optB88-vdW and 0.29 (25%) in RPBE. In rev-vdW-DF2, all of them were too strong. RPBE's error is mostly that of NH₃ and two alkanes, which it binds too weakly or not at all. In rev-vdW-DF2, 7 differences between them of over 0.2 eV (0.61 on average) were 25% off, and 100% had the right sign. So rev-vdW-DF2 missed our pass mark (0.2 eV and 25%, with differences under 50% off and 85% right in sign). Trends between faces are barely tested. No measured case had a halogen, a precursor or a large ligand, or was on Mo or a compound.", "That check is of clean faces. Among spectators only two values were checked, water's binding among O on Ru and CO's barrier to burning among O on Rh (with 0.44 of a layer, against the measured 0.5), and the mean absolute error was 0.18 eV (20% of the mean size) in rev-vdW-DF2, 0.33 (37%) in r²SCAN+rVV10, 0.18 (21%) in optB88-vdW and 0.27 (30%) in RPBE. These are too few for a pass.", "A lower arrangement may exist. A fragment that is no step's reactant has seldom had such a start.", "Of 161 random states and tops on covered faces, a search twice as long from another seed found one lower by over 0.1 eV for 29 (18%), by 1.12 eV at most, and only a higher one for 25. It found one for 1 of the 2 that had none.", "In 14 random cases with no spin in the narrower cells, VASP's r²SCAN+rVV10 gave the saddles' heights over their two ends within 0.008 eV of this program's on average (1.0% of their mean size), and 0.04 eV at worst."], "search": "The learned potential PET-MAD relaxed 112 starts, and then 64 changes to the lowest. Another learned potential relaxed the lowest again, with more starts. DFT relaxed 5 of the proposed structures.", "reaction": "2 HCl(g) + SiH4(g) → SiHCl2* + 2.5 H2(g)", "its_energy_eV": {"covered": {"rev-vdW-DF2": -3.82, "optB88-vdW": -3.76, "RPBE": -2.54, "signs": "agree"}, "clean": {"rev-vdW-DF2": -3.11, "r²SCAN+rVV10": -3.41, "optB88-vdW": -2.99, "RPBE": -2.01}}, "rise_from_the_clean_face_eV": {"rev-vdW-DF2": -0.71, "optB88-vdW": -0.77, "RPBE": -0.53, "range": "0.24 eV, 36% of their mean size (0.06 eV without RPBE)", "signs": "agree"}, "in_rev-vdW-DF2": {"bonded": "Cl to 1 Co (×2); Si to 4 Co; H to 1 Co", "bonded_on_the_clean_face": "Si to 2 Co and 3 Si; H to 1 Co; Cl to 1 Co", "bonds_to_the_slab_Å": {"Cl1–Co(l)": [2.45], "Si2–Co(l)": [2.14, 2.28, 2.74, 2.82], "H3–Co(l)": [1.67], "Cl4–Co(l)": [2.44]}, "own_bonds_Å": {"Cl1–Si2": 2.17, "Si2–H3": 1.65, "Si2–Cl4": 2.18}, "bader_charge_e": -0.18, "bader_charges_e": {"Cl1": -0.68, "Si2": 1.7, "H3": -0.52, "Cl4": -0.68}, "work_function_eV": {"the_layer_alone": 5.01, "with_it": 4.93}, "moment_of_the_cell_μB": {"the_layer_alone": 41.32, "with_it": 39.31}, "wavenumbers_cm-1": "40 80 93 103 151 184 276 383 443 483 1045 1476", "structure_Å": "Cl1 0.00 0.00 4.53; Si2 1.66 -0.72 3.34; H3 2.86 0.30 3.81; Cl4 2.27 -2.46 4.52; Co(l) -0.79 -0.24 2.22; Co(l) 3.08 0.64 2.19; Co(l) 1.68 -1.13 1.24; Co(l) -0.02 -2.57 2.02; Co(l) 2.35 -3.39 2.26"}, "doubts": ["Some of these results are doubtful; see the notes after them."], "notes_on_the_results": {"doubts": ["SiHCl2* has a moment, but r²SCAN+rVV10 would make the whole slab a magnet. So that method ran without spin, and its energy includes rev-vdW-DF2's change with spin, of -4.48 eV.", "In rev-vdW-DF2 4 of 5 starts of SiHCl2* didn't stay as they were. The lowest of those became SiCl* + Cl* + H*, 0.96 eV below the given state, which may be short-lived.", "The layer alone has a moment, but r²SCAN+rVV10 would make the whole slab a magnet. So that method ran without spin, and its energy includes rev-vdW-DF2's change with spin, of -4.89 eV."]}, "run_times": ["a search for a fragment's layers with the learned potential PET-MAD (124 atoms): 4,373 s on 16 vCPUs (AMD EPYC).", "anneals by molecular dynamics, and relaxations with a learned potential, and not DFT (120 atoms): 119 s on one shared H100.", "relaxations with a learned potential, and not DFT, 2 runs (120 to 124 atoms): 2 to 32 s each on one shared H100.", "rev-vdW-DF2 relaxation of a slab in our DFT code, 9 runs (120 to 124 atoms): 285 to 3,146 s each on 16 vCPUs (AMD EPYC, Intel Xeon).", "rev-vdW-DF2 single point on a slab in our DFT code, with a search for lower electronic states, 3 runs (120 to 124 atoms): 233 to 279 s each on 32 vCPUs (AMD EPYC).", "a search for a fragment's poses with the learned potential PET-MAD (124 atoms): 1,251 s on 16 vCPUs (Intel Xeon).", "r²SCAN+rVV10 single point on a slab in our DFT code, with a search for lower electronic states, 2 runs (120 to 124 atoms): 252 to 279 s each on 16 vCPUs (AMD EPYC).", "rev-vdW-DF2 single point on a slab in our DFT code, with a search for lower electronic states, 3 runs (120 to 124 atoms): 71 to 205 s each on 16 vCPUs (AMD EPYC).", "optB88-vdW single point on a slab in our DFT code, with a search for lower electronic states, 2 runs (120 to 124 atoms): 328 to 381 s each on 32 vCPUs (AMD EPYC, Intel Xeon).", "RPBE single point on a slab in our DFT code, with a search for lower electronic states, 2 runs (120 to 124 atoms): 845 to 1,202 s each on 32 vCPUs (AMD EPYC, Intel Xeon).", "rev-vdW-DF2 force constants of an adsorbate by finite differences in our DFT code (124 atoms): 1,685 s on 16 vCPUs (Intel Xeon)."]}